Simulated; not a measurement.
{"formula": "CoSbTe", "space_group": "Pmn2_1", "property": "electron–phonon coupling and superconductivity", "method": {"name": "Harmonic phonons and their coupling to the electrons by linear response in PBEsol, with spin–orbit coupling, and then the isotropic Eliashberg equations, with an assumed μ* of 0.13, the conventional value (arXiv:cond-mat/9604124), which we take at the phonons' root mean square energy", "program": "dft", "known_error": "In our tests on 11 heavy superconductors it gave 0.4 to 3.4 times the measured transition temperatures, and typically 0.8 times."}, "notes": ["The mesh of phonons stands for a supercell 11 Å wide. The electrons' smearing of 0.4 eV, with which the phonons were calculated, can hide a weak charge-density wave. For the sums over the Fermi surface, the phonons and their coupling were interpolated onto a much denser mesh.", "A transition temperature of zero means that none was found down to 0.1 K.", "It's in PBEsol since we don't run r²SCAN's linear response with spin–orbit coupling."], "caution": "Some of these results are doubtful; see the notes after them.", "values": {"electron_phonon_coupling_lambda": 0.1, "lambda_by_the_element_that_moves": {"Co": 0.04, "Sb": 0.03, "Te": 0.03}, "three_lowest_branches_share_of_lambda_percent": 21, "most_strongly_coupled_share_of_the_zone_that_gives_half_of_lambda_percent": 35, "superconducting_temperature_K": 0.0, "superconducting_temperature_at_other_mu_star_K": {"0.10": 0, "0.16": 0}, "superconducting_temperature_anisotropic_K": 0.0, "sommerfeld_coefficient_with_phonon_enhancement_mJ_per_K2_per_mol_of_formula_units": 2.6, "states_of_both_spins_at_fermi_level_per_eV_per_atom": 0.33, "plasma_energy_eV": 2.3, "root_mean_square_fermi_speed_1e6_m_per_s": 0.35, "coupling_weighted_logarithmic_mean_phonon_energy_meV": 19, "coupling_weighted_root_mean_square_phonon_energy_meV": 23, "lambda_times_mean_square_phonon_energy_meV2": 56, "phonon_energy_below_which_half_of_lambda_lies_meV": 22, "highest_phonon_energy_meV": 33}, "structure": {"cell": {"a": 3.851, "b": 5.244, "c": 6.217}, "sites": [["Co", "2a", 0, 0.2482, 0], ["Sb", "2a", 0, 0.4768, 0.359], ["Te", "2a", 0, 0.0329, 0.6346]], "relaxed_in": "r²SCAN", "starting_structure": "a calculated one from the Alexandria database"}, "ground_state": {"method": "r²SCAN", "program": "dft", "energy_above_hull_meV_per_atom": 0, "magnetic_order": "none"}, "notes_on_the_results": {"notes": ["The values aren't for the structure given, but for the one to which it relaxes again in PBEsol without spin–orbit coupling, where its volume is 3.1% smaller.", "With an eighth of the points on the mesh for the Fermi surface, λ comes out within 1%. The full mesh's density of states is within 3% of the converged one. The phonons' own mesh wasn't refined. At q = (0, 0, 0.5), q = (0, 0.5, 0.5), q = (0.5, 0, 0), q = (0.5, 0, 0.5), q = (0.5, 0.5, 0) and q = (0.5, 0.5, 0.5) in the reciprocal axes of the cell that is given, where a distortion would double the primitive cell, the phonons are merely interpolated, so an instability there could be missed."]}, "run_times": {"this_property": ["PBEsol single point, 2 runs (6 atoms): 8 s (72 k-points) and 31 s (704 k-points) on 4 vCPUs (Intel Xeon).", "PBEsol relaxation (6 atoms, 280 k-points, 7 steps): 28 s on 4 vCPUs (Intel Xeon).", "PBEsol+SOC DFPT electron–phonon coupling with its ground state, Boltzmann resistivity and Eliashberg equations (6 atoms, 324 k-points, 12-point q-mesh, 6,144-point fine k- and q-mesh): 3.3 h on 60 vCPUs (Intel Xeon).", "Together these used 196 vCPU-hours."]}}